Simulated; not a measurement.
{"formula": "HfZrCSe", "space_group": "P-6m2", "property": "electric field gradients and quadrupole couplings", "method": {"name": "r²SCAN", "program": "dft", "known_error": "In our tests on 74 crystals, 83 quadrupole couplings of various elements lay typically 10% from the measured ones, and within 25% four times in five, though small ones can be far off."}, "notes": ["The gradients are for atoms at rest. Vzz is the tensor's principal value of largest size. A coupling is the size of eQVzz/h, for the isotope's tabulated quadrupole moment Q (Stone, IAEA, INDC(NDS)-0833, 2021). A site's number counts its element's sites in the structure's order.", "Spin–orbit coupling is left out, which can move the gradients at and beside Hf. In our tests it moved some heavy elements' by next to nothing, and Bi's in Bi₂Se₃ by over half."], "caution": "Some of these results are doubtful; see the notes after them.", "structure": {"cell": {"a": 3.458, "c": 12.497}, "sites": [["Hf", "2g", 0, 0, 0.3459], ["Zr", "2h", "1/3", "2/3", 0.1557], ["C", "2i", "2/3", "1/3", 0.2553], ["Se", "1a", 0, 0, 0], ["Se", "1d", "1/3", "2/3", 0.5]], "relaxed_in": "r²SCAN", "starting_structure": "a calculated one from the Open Quantum Materials Database"}, "values": {"sites": {"Hf": {"Vzz_1e21_V_per_m2": 6.6, "asymmetry": 0.0, "Vzz_axis": "along c", "isotope": "177Hf", "quadrupole_coupling_size_MHz": 538, "highest_NQR_line_MHz": 115}, "Zr": {"Vzz_1e21_V_per_m2": 1.35, "asymmetry": 0.0, "isotope": "91Zr", "quadrupole_coupling_size_MHz": 5.74, "highest_NQR_line_MHz": 1.72}, "C": {"Vzz_1e21_V_per_m2": 0.29, "asymmetry": 0.0}, "Se1": {"Vzz_1e21_V_per_m2": 7.73, "asymmetry": 0.0}, "Se2": {"Vzz_1e21_V_per_m2": 8.22, "asymmetry": 0.0}}}, "ground_state": {"method": "r²SCAN", "program": "dft", "energy_above_hull_meV_per_atom": 0, "magnetic_order": "none"}, "notes_on_the_results": {"notes": ["At Zr, C, Se1 and Se2, a coarser mesh of k-points may change the gradient by up to a quarter, or by 0.04 × 10²¹ V/m² where it is small."]}, "run_times": {"this_property": ["r²SCAN single point with electric field gradients (8 atoms, 4,032 k-points): 25 s on 16 vCPUs (AMD EPYC).", "r²SCAN single point with electric field gradients (8 atoms, 1,620 k-points): 33 s on 4 vCPUs (AMD EPYC).", "Together these used 8.9 vCPU-minutes."]}}